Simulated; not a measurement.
{"formula": "CoRh2Pt3", "space_group": "P2_1/m", "property": "magnetic ground state among collinear orders", "method": {"name": "r²SCAN", "program": "dft", "known_error": "On metals of V to Ni other than oxides and halides in our tests, it told rightly whether a magnet has a net moment or is an antiferromagnet in 82 of 96, made strong magnets' net moments 14% too large on average, and gave moments to 13 of 22 that have no magnetic order. Its competing phases and elements may have used any of our builds. Put on one zero, their energies agreed within 0.13 meV per atom in nine of ten, but about one magnetic run in fifty ended in another state."}, "notes": ["The moments are spins alone, and a site's is that within a sphere whose radius is about 0.4 of its atom's shortest bond.", "A label such as Rh1 counts that element's sites, in the structure's order.", "The values with spin–orbit coupling rest on a further run, with no atom moved and the spins started along c. All the others leave it out.", "Moments that are too large can reverse the polarisation's sign, as they do in iron.", "r²SCAN puts the magnetic metals Cr, Fe and Co too low in energy beside many of their compounds, so one that has been made can seem unstable, most of all where that element is among its competing phases.", "In our tests r²SCAN made most magnetic metals' net moments too large, a few by over half. A weak moment can be several times too large, and even a large one may not be real.", "The magnetic orders were compared without spin–orbit coupling, which is strong on Rh, and can change which is lowest."], "caution": "Some of these results are doubtful; see the notes after them.", "structure": {"cell": {"a": 5.45, "b": 3.836, "c": 8.192, "beta": 90.65}, "sites": [["Co", "2e", 0.1278, 0.25, 0.2456], ["Rh", "2e", 0.1206, 0.25, 0.9207], ["Rh", "2e", 0.6253, 0.25, 0.5866], ["Pt", "2e", 0.1213, 0.25, 0.5819], ["Pt", "2e", 0.63, 0.25, 0.2523], ["Pt", "2e", 0.6328, 0.25, 0.911]], "relaxed_in": "r²SCAN", "starting_structure": "a calculated one from the Alexandria database"}, "values": {"magnetic_order": "ferromagnetic", "kind_of_order_is_decided_in_this_method": true, "net_moment_μB_per_formula_unit": 4.83, "magnetisation_T": 0.66, "site_moments_μB": {"Co": 2.31, "Rh1": 0.79, "Rh2": 0.9, "Pt1": 0.34, "Pt2": 0.32, "Pt3": 0.36}, "spin_polarisation_at_fermi_level_percent": -3, "with_spin_orbit": {"sizes_of_spin_moments_μB": {"Co": 2.3, "Rh": 0.77, "Pt": 0.3}, "net_spin_moment_μB_per_formula_unit": 4.53}, "without_it_on_the_same_k_points": {"sizes_of_spin_moments_μB": {"Co": 2.31, "Rh": {"from": 0.75, "to": 0.86}, "Pt": 0.32}, "net_spin_moment_μB_per_formula_unit": 4.68}, "list_of_orders": [{"order": "parallel spins", "energy_meV_per_magnetic_atom": 0}, {"order": "spins opposed in all of the Rh2–Rh2 pairs at 2.74 Å, all of the Co–Rh2 pairs at 3.93 Å and none of the Co–Co pairs at 4.66 Å (0.4 μB on Rh)", "energy_meV_per_magnetic_atom": 60}, {"order": "spins opposed in none of the Rh2–Rh2 pairs at 2.74 Å, all of the Co–Rh2 pairs at 3.93 Å and none of the Co–Co pairs at 4.66 Å (0.7 μB on Rh)", "energy_meV_per_magnetic_atom": 71}]}, "ground_state": {"method": "r²SCAN", "program": "dft", "energy_above_hull_meV_per_atom": 24}, "notes_on_the_results": {"notes": ["By their coarse meshes of k-points, the list's energies can be several meV off.", "The polarisation is averaged over about 0.1 eV, and is negative since it favours the minority spin.", "This is the lowest state found from 24 collinear starts. The list's distances and energies, per Co, are from rougher runs with fewer k-points, on the structure relaxed from parallel spins. With the two compared states relaxed and with the full k-points, the best other state lies 55 meV per Co higher. The list leaves out further states, from +73 up."]}}